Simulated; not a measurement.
{"formula": "Ba2ScNbO6", "space_group": "Fm-3m", "property": "Seebeck coefficient against doping and temperature", "of": {"carriers": "electrons"}, "method": {"name": "Boltzmann equation at a constant relaxation time, on r²SCAN's bands with spin–orbit coupling", "program": "The DFT code and BoltzTraP2 26.3.1", "known_error": "In our only tests with gaps over 1 eV in r²SCAN, on three oxides and TiCoSb, whose gaps reach 2.2 eV, it fell short of all 14 measured coefficients, typically by a third."}, "notes": ["BoltzTraP2 interpolated the bands from 97 k-points that symmetry leaves distinct, and misses further points near the edges by about 1 meV.", "Each mass is that of one parabolic band with as many electrons and the same conductivity or Seebeck coefficient.", "While one sign of carrier conducts, the coefficient depends on how the relaxation time changes with energy, and not on its length. The second set of values has scattering in proportion to the density of states, which in doped crystals missed measurements by more, nearly always falling short, and sometimes had the wrong sign.", "Doping only moves the Fermi level in the static crystal's bands, which is crude at 10²¹ per cm³. Phonon drag and polarons are left out, and whether the crystal can be so doped or so heated isn't calculated.", "The remaining notes are on the crystal's structure and ground state.", "In a wide-gap oxide of Ti, V, Nb, Ta, Mo or W, the gap in r²SCAN is typically 0 to 15% below the measured edge of absorption, by our tests."], "caution": "Some of these results are doubtful; see the notes after them.", "values": {"net_doping_per_cm3": [1e+18, 1e+19, 1e+20, 1e+21], "seebeck_coefficient_microvolt_per_K": {"300 K": [-629, -432, -244, -89], "600 K": [-724, -526, -329, -144], "900 K": [-768, -570, -372, -179]}, "seebeck_coefficient_with_scattering_by_density_of_states_microvolt_per_K": {"300 K": [-537, -342, -170, -70], "600 K": [-666, -468, -277, -121], "900 K": [-729, -531, -336, -157]}, "conductivity_over_relaxation_time_1e18_per_ohm_m_s": {"300 K": [0.036, 0.36, 3.6, 35], "600 K": [0.035, 0.35, 3.5, 34], "900 K": [0.034, 0.34, 3.4, 33]}, "fermi_level_above_the_conduction_band_bottom_eV": {"300 K": [-0.11, -0.05, 0.02, 0.13], "600 K": [-0.29, -0.17, -0.05, 0.11], "900 K": [-0.49, -0.31, -0.13, 0.08]}, "conductivity_mass_in_electron_masses": {"300 K": [0.78, 0.78, 0.78, 0.8], "600 K": [0.8, 0.8, 0.8, 0.82], "900 K": [0.83, 0.83, 0.83, 0.85]}, "seebeck_mass_in_electron_masses": {"300 K": [2.9, 2.9, 3.0, 3.1], "600 K": [3.0, 3.0, 3.0, 2.9], "900 K": [2.8, 2.8, 2.8, 2.7]}, "highest_power_factor_over_relaxation_time_1e10_W_per_m_K2_s": {"300 K": 31, "600 K": 71, "900 K": 110}, "doping_at_that_power_factor_per_cm3": {"300 K": 5e+20, "600 K": 8e+20, "900 K": 1e+21}, "seebeck_coefficient_at_that_power_factor_microvolt_per_K": {"300 K": -129, "600 K": -158, "900 K": -179}, "gap_of_these_bands_eV": 3.19}, "structure": {"cell": {"a": 8.238}, "sites": [["Ba", "8c", 0.25, 0.25, 0.25], ["Sc", "4a", 0, 0, 0], ["Nb", "4b", 0.5, 0.5, 0.5], ["O", "24e", 0.2571, 0, 0]], "relaxed_in": "r²SCAN", "starting_structure": "a calculated one from the Materials Project"}, "ground_state": {"method": "r²SCAN", "program": "dft", "energy_above_hull_meV_per_atom": 0, "magnetic_order": "none"}, "notes_on_the_results": {"notes": ["The bands have a gap of 3.19 eV, against a gap of 3.22 eV without spin–orbit coupling.", "Within 0.3 eV of their bottom, the conduction bands have minima at Γ (one valley, shared by 2 bands) and at Γ (one valley, 0.07 eV higher).", "The highest power factor is sought among the dopings of 10¹⁷ to 10²¹ per cm³ that give the coefficient the carriers' own sign, and leave the Fermi level within 0.5 eV of the gap. At 900 K it is still rising at one of those limits."]}, "run_times": {"this_property": ["r²SCAN+SOC single point with band energies (10 atoms, 4×4×4 k-mesh, bands at 20 k-points): 15 s on 4 vCPUs (AMD EPYC).", "r²SCAN+SOC single point with band energies, 2 runs (10 atoms, 4×4×4 k-mesh): 9 s (bands at 59 k-points) and 11 s (bands at 38 k-points) on 16 vCPUs (AMD EPYC).", "BoltzTraP2, band interpolation and Boltzmann transport (10 atoms, 12 bands, 97 irreducible k-points): 7 s on 4 vCPUs (AMD EPYC).", "BoltzTraP2, band interpolation and search for valleys (10 atoms, 12 bands, 97 irreducible k-points): 3 s on 4 vCPUs (AMD EPYC).", "Together these used 7.0 vCPU-minutes."]}}